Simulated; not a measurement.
{"formula": "Ca3Fe2Mo2O12", "space_group": "P1", "property": "orbital make-up of the electronic states", "method": {"name": "r²SCAN+U (U = 2.5 eV on Fe and 2.7 eV on Mo), with Löwdin's projections of the states", "program": "our DFT code", "known_error": "In our tests on eleven compounds of Cr to Ni, VASP's U, which acts on other orbitals than our DFT code's, gave the d states 1 to 9 points more of the valence edge, in one made the lowest empty state another band's, and moved the d states' centre up by up to 0.4 eV and the anion's p down by up to 0.6 in the five where those were compared, while another choice of orbitals often changes a share by 10 to 60% of itself."}, "notes": ["Our DFT code projects the states on free atoms' orbitals, made orthogonal by Löwdin's method, and our own script averages over energy, so counts and shares are approximate.", "A shell's centre is the mean energy of the middle 80% of its filled states, over all its element's atoms, and its marks are the means around their 10% and 90% points. Its count includes its share of the bonds, so a formally empty shell has one too.", "What a shell has below the lowest energy that is counted, as in the 2s bands of N, O and F, is left out, so its count can be short.", "Energies are from the valence-band top, and states are counted down to −12 eV. A shell may have gaps between its marks, so its centre is a mean and needn't be a level. Weight in a distant band can pull a mark far out, and the centre too.", "The U lowers the filled states of the shell that it acts on and raises the empty ones, so these figures depend on its size.", "The shares of the highest filled and the lowest empty state are means over any states that are degenerate with them. Those within 0.3 eV can differ, since a flatter band nearby can outweigh that state.", "The rest of the states lies in shells that aren't named, such as most elements' outer s, or in no orbital, as between the atoms. Most metals' empty p shells aren't projected on, so their neighbours' counts and shares take in part of that weight.", "The empty d shell of Ca is projected on for the shares, and not for the counts.", "The d shell of Ca is wide enough to take in part of the neighbours' states, so its weight in the filled states can be too high.", "The remaining notes are on the crystal's structure and ground state.", "In our tests on oxides, the gap in r²SCAN with a U missed measured ones by 0.5 eV on average, and was about as often too wide as too narrow.", "r²SCAN+U can choose the wrong magnetic order, or give one to a crystal that really has none."], "values": {"filled_shells": {"Fe 3d": {"electrons_per_atom": 5.6, "centre_eV": -5.5, "lower_mark_eV": -6.8, "upper_mark_eV": -1.5}, "Mo 4d": {"electrons_per_atom": 3.3, "centre_eV": -4.37, "lower_mark_eV": -5.9, "upper_mark_eV": -2.7}, "O 2p": {"electrons_per_atom": 5.0, "centre_eV": -2.36, "lower_mark_eV": -5.1, "upper_mark_eV": -0.5}}, "shares_within_0.3_eV_of_the_valence_band_top_percent": {"O 2p": 83, "Fe 3d": 11, "Mo 4d": 2, "Ca 3d": 1, "the rest": 3}, "shares_within_0.3_eV_of_the_conduction_band_bottom_percent": {"Fe 3d": 44, "Mo 4d": 35, "O 2p": 16, "Ca 3d": 2, "the rest": 3}, "shares_of_the_highest_filled_state_percent": {"O 2p": 85, "Fe 3d": 10, "Mo 4d": 1, "Ca 3d": 1, "the rest": 3}, "shares_of_the_lowest_empty_state_percent": {"Fe 3d": 42, "Mo 4d": 39, "O 2p": 13, "Ca 3d": 1, "the rest": 4}}, "structure": {"cell": {"a": 5.351, "b": 5.462, "c": 7.679, "alpha": 89.8, "beta": 89.77, "gamma": 89.8}, "sites": [["Ca", "1a", 0, 0, 0], ["Ca", "1a", 0.0155, 0.0912, 0.4982], ["Ca", "1a", 0.4937, 0.6022, 0.498], ["Fe", "1a", 0.004, 0.5546, 0.2536], ["Fe", "1a", 0.502, 0.0622, 0.7427], ["Mo", "1a", 0.0006, 0.5444, 0.7623], ["Mo", "1a", 0.5115, 0.0613, 0.2349], ["O", "1a", 0.0785, 0.5573, 0.9915], ["O", "1a", 0.2119, 0.8288, 0.7073], ["O", "1a", 0.2216, 0.8461, 0.2855], ["O", "1a", 0.2877, 0.341, 0.6923], ["O", "1a", 0.3052, 0.3264, 0.2998], ["O", "1a", 0.4289, 0.0713, 0.003], ["O", "1a", 0.5842, 0.0267, 0.4927], ["O", "1a", 0.7156, 0.7765, 0.2106], ["O", "1a", 0.7312, 0.7516, 0.7804], ["O", "1a", 0.8055, 0.2444, 0.2138], ["O", "1a", 0.823, 0.2443, 0.7802], ["O", "1a", 0.9215, 0.5286, 0.5011]], "relaxed_in": "r²SCAN+U (U = 2.5 eV on Fe and 2.7 eV on Mo)", "starting_structure": "a calculated one from the Alexandria database"}, "ground_state": {"method": "r²SCAN+U", "program": "our DFT code", "energy_above_hull_meV_per_atom": 101, "magnetic_order": "antiferromagnetic"}, "run_times": {"this_property": ["Our DFT code, r²SCAN+U single point with density of states, 2 runs (38 atoms, 45 k-points, 490-point k-mesh for the density of states, spin-polarised): 7.2 min each on 16 vCPUs (AMD EPYC).", "Of these, the runs added for the analysis of the shells (methods run: r²SCAN+U) used 1.9 vCPU-hours.", "Of these, the runs added for the analysis of the band edges (methods run: r²SCAN+U) used 1.9 vCPU-hours.", "A calculation may also rest on runs that weren't added for it."]}}